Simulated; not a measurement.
{"formula": "CsSbH2Br8", "space_group": "P-1", "property": "relaxed structure and formation energy", "method": {"name": "r²SCAN+rVV10", "program": "dft"}, "notes": ["The values with spin–orbit coupling rest on a further run, with no atom moved. All the others leave it out.", "The hull is built from a list of measured and predicted phases of these elements, in the same method. Most of those were relaxed by a learned potential and then loosely by DFT, which in a few left the potential's cell as it was.", "A label such as Br1 counts that element's sites, in the structure's order.", "The formation energy is relative to bcc Cs, rhombohedral Sb, H₂ molecules and solid Br₂.", "Our list of phases has no other structure of this formula, so none was compared.", "The gap of a halide in r²SCAN+rVV10 is typically 25 to 35% too narrow, by our tests."], "structure": {"cell": {"a": 6.689, "b": 6.887, "c": 9.798, "alpha": 72.55, "beta": 79, "gamma": 64.55}, "sites": [["Cs", "1a", 0, 0, 0], ["Sb", "1b", 0, 0, 0.5], ["H", "2i", 0.297, 0.2673, 0.2163], ["Br", "2i", 0.2232, 0.2392, 0.458], ["Br", "2i", 0.2289, 0.7267, 0.7144], ["Br", "2i", 0.2892, 0.765, 0.3345], ["Br", "2i", 0.3285, 0.3157, 0.06]], "relaxed_in": "r²SCAN+rVV10", "before_relaxation": {"source": "a calculated one from the Alexandria database", "space_group": "P-1", "cell": {"a": 7.292, "b": 7.343, "c": 10.158, "alpha": 74.19, "beta": 78.43, "gamma": 63.85}, "sites": [["Cs", "1a", 0, 0, 0], ["Sb", "1b", 0, 0, 0.5], ["H", "2i", 0.2756, 0.2676, 0.2045], ["Br", "2i", 0.2104, 0.2262, 0.4348], ["Br", "2i", 0.2352, 0.7588, 0.6959], ["Br", "2i", 0.2496, 0.7632, 0.3328], ["Br", "2i", 0.3189, 0.3125, 0.0535]]}}, "values": {"formation_energy_eV_per_atom": -0.678, "energy_above_hull_meV_per_atom": 36, "cohesive_energy_eV_per_atom": 2.35, "band_gap_eV": 1.29, "gap_is_direct": false, "least_direct_gap_eV": 1.31, "density_g_per_cm3": 3.84, "volume_Å3_per_atom": 32.32, "magnetic_order": "none", "formation_energy_with_spin_orbit_eV_per_atom": -0.675, "band_gap_with_spin_orbit_eV": 1.28, "least_direct_gap_with_spin_orbit_eV": 1.28, "dimensions_of_bonding": 3, "is_polar": false, "nearest_neighbours_Å": {"H–Br": 1.46, "Sb–Br": 2.57, "Cs–Br": 3.57}, "neighbours": {"Cs": "10 Br at 3.57 to 4.16 Å", "Sb": "6 Br (2 at 2.57 and 4 at 2.58 Å) [SbBr₆ octahedron]", "H": "1 Br at 1.46 Å, facing 1 Br at 2.29 Å (Br–H···Br 173°)", "Br1": "1 H at 2.29 Å (bonded to another atom) and 1 Sb at 2.57 Å", "Br2 and Br3": "1 Sb at 2.58 Å and 1 Cs at 3.57 to 3.69 Å", "Br4": "1 H at 1.46 Å and 3 Cs (1 at 3.91, 1 at 4.08 and 1 at 4.16 Å)"}, "lowest_mixture_of_other_formulas": [{"formula": "CsSbBr6", "space_group": "C2/c", "share_of_atoms": 0.667, "formation_energy_eV_per_atom": -0.939, "structure_is_by_analogy": true}, {"formula": "HBr", "space_group": "Cmc2_1", "share_of_atoms": 0.333, "formation_energy_eV_per_atom": -0.264, "structure_is_from": "the Materials Project"}], "energy_above_that_mixture_meV_per_atom": 36}, "notes_on_the_results": {"notes": ["DFT reaches this structure both by itself and after a learned potential has taken the relaxation's first steps. No distortion of lower symmetry was looked for, except any that an order of spins or orbitals brings, so the crystal may be unstable against one.", "No moments survive from a start with parallel spins.", "The band gap is indirect, from a point near k = (0.11, 0.11, 0.08) to Γ. At their nearest, the two edges' k-points lie 0.12 Å⁻¹ apart. The least direct gap lies at Γ. Here k is in the reciprocal axes of the conventional cell."], "on_the_method": {"known_error": "On compounds with a large volume per atom in our tests, it missed measured formation enthalpies by 0.06 eV per atom and volumes by 1.7% on average. Its competing phases and elements may have used any of our builds. Put on one zero, their energies agreed within 0.13 meV per atom in nine of ten, but about one magnetic run in fifty ended in another state."}}, "run_times": {"relaxation_and_ground_state": ["The learned potential PET-MAD, first guess at the structure, which DFT may not use (12 atoms): 17 s on 4 vCPUs (AMD EPYC).", "r²SCAN+rVV10 single point, 2 runs (12 atoms, 24 k-points, spin-polarised): 7 to 8 s each on 16 vCPUs (Intel Xeon).", "r²SCAN+rVV10 single point (12 atoms, 18 k-points): 13 s on 4 vCPUs (Intel Xeon).", "r²SCAN+rVV10 relaxation, 4 runs (12 atoms): from 4 s (18 k-points, 2 steps) to 27 s (120 k-points, 2 steps) on 16 vCPUs (Intel Xeon), summing to 54 s.", "r²SCAN+rVV10 single point with band energies, 2 runs (12 atoms, 32 k-points): 8 s (bands at 53 k-points) and 13 s (bands at 105 k-points) on 16 vCPUs.", "r²SCAN+rVV10+SOC single point with band energies (12 atoms, 18 k-points, bands at 13 k-points): 20 s on 16 vCPUs (Intel Xeon).", "Together these used 31 vCPU-minutes."]}}